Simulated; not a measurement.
{"formula": "Sr3Ni2In3", "space_group": "Cmcm", "property": "Bader charges", "method": {"name": "r²SCAN, with Bader's analysis of the density", "program": "our DFT code", "known_error": "In our tests on over 100 crystals, our DFT code's and VASP's mean charges of an element differed by 0.01 e in the median, and by about 0.3 e at most, in perchlorates, where our DFT code's match a calculation with all the electrons."}, "notes": ["Sites are numbered by element in the order of the structure's list, and are given only where an element's atoms differ by 0.05 e or more.", "A Bader charge is not an oxidation state: in a salt it's usually smaller, and in an alloy it also counts how the atoms share the space.", "Our own script averages the atoms' charges, and gives any maximum of the density on a bond between two like atoms of a non-metal or metalloid to those atoms.", "Electrons between the atoms, as in an electride, count as an atom's unless the density has a maximum there."], "values": {"mean_charges_e": {"Sr": 1.3, "Ni": -0.89, "In": -0.71}, "charges_of_unlike_sites_e": {"In1": -1.14, "In2": -0.49}, "mean_basin_volumes_Å3": {"Sr": 21.7, "Ni": 23.7, "In": 34.4}}, "structure": {"cell": {"a": 4.384, "b": 11.834, "c": 16.608}, "sites": [["Sr", "4c", 0, 0.1472, 0.25], ["Sr", "8f", 0, 0.4441, 0.106], ["Ni", "8f", 0, 0.2638, 0.6112], ["In", "4c", 0, 0.8505, 0.25], ["In", "8f", 0, 0.169, 0.0392]], "relaxed_in": "r²SCAN", "starting_structure": "a calculated one from the Alexandria database"}, "ground_state": {"method": "r²SCAN", "program": "our DFT code", "energy_above_hull_meV_per_atom": 89, "magnetic_order": "none"}, "notes_on_the_results": {"notes": ["The remaining notes are on the crystal's structure and ground state.", "Another structure of this formula, one from Alexandria in space group C2/m, lies 47 meV per atom below the crystal."]}, "run_times": {"this_property": ["Our DFT code, r²SCAN single point with Bader charges (16 atoms, 216 k-points): 24 s on 16 vCPUs (Intel Xeon)."]}}